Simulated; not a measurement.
{"property": "binding of a point defect to a dislocation", "host": "SiC", "host_structure": "zinc-blende", "dislocation": "perfect screw dislocation", "burgers_vector": "1/2⟨110⟩, 3.08 Å long", "line": "⟨110⟩", "form": "glide set, reconstructed with a double period, which in r²SCAN lies 0.05 eV/Å above the lowest form found", "defect": "Mo in place of Si", "series": ["Substitutes for Si, and its vacancy, at the perfect screw dislocation (glide set) in 3C-SiC, by defect", "Mo in place of Si at the dislocations of 3C-SiC, by dislocation"], "definition": "The defect's energy in the perfect crystal less that at its best place found at the core, each over the same cell without it, so that a positive value means attraction. The defect is defined by the atoms added and removed, and may take any shape. The main value has the Fermi level at the middle of each method's own gap, and on each side the charge that HSE06 makes stable there, among those found. The cores' own bands keep their filling.", "cell": "A periodic cell of 576 atoms, 12.3 Å long along the line, has two straight dislocations of opposite sign. Each lies 15 Å from the nearest other, and the cell was strained to cancel its mean stress, except along the line. They were begun undissociated, and the cell is too small for widely split partials. One dislocation takes the defect.", "method": "Plane-wave PAW DFT in our DFT code, at 0 K, with no vibrations or spin–orbit coupling. Every run has a cutoff of 330 eV (the middle of its fade, and below the program's default for many elements) and Gaussian smearing of 0.01 eV. r²SCAN relaxed the structures, at its own lattice. The values in HSE06 and a dielectric-dependent r²SCAN hybrid (15.3% exact exchange, which is 1/ε∞ in r²SCAN) are single points on those. Each supercell's energy follows our DFT code's search for lower electronic states, magnetic ones included. The reference is a perfect supercell of 576 atoms with the same length along the line. Forces are under 0.02 eV/Å, at the k-point (¼, ¼, ¼). Charged cells have Kumagai and Oba's correction, with r²SCAN's static permittivity (a mean of 9.8), and the two cells are aligned by the potential at the atoms farthest from the cores. A charge counts only where our own test finds its carriers bound to the defect, and not spread through the cell or along a core. A carrier that only a hybrid's own relaxation would trap is missed.", "search": "At the core the learned potential PET-MAD made 62 relaxations, from unlike sites and from random leaps. At each charge of the main search another learned potential relaxed 41 starts. DFT relaxed 25 structures: the lowest of those and some sites picked for their strain or bonding, and at other charges its own lowest and some with a bond opened. The perfect crystal was searched likewise, with 4 in DFT.", "known_errors": "This kind of calculation missed its small check against measurements. In Si, r²SCAN binds neutral O 44% and neutral B 90% more strongly than measured, and neutral Au 53% more weakly, though measurements average over sites. A weaker check of sites, mostly against images of nitride alloys, passed with 9 of 10: in eight cases in GaN, AlN and diamond (four from one experiment) r²SCAN puts the solute on the observed side of the core, as its size alone would, and in GaN it picks the dislocation that gathers more Al, but not the one that gathers more Mg. Binding energies in other hosts, and the charge levels, are unchecked. In 15 repeats, a cell with 1.8 times the atoms changed r²SCAN's binding by 0.025 eV (3%) on average, and by up to 0.08 eV (20%) for a charged dopant in GaAs. In 5, a longer line changed it by 0.016 eV (1%) on average. In 29 random cases, two searches from different seeds, one twice as wide and neither with exchanges of atoms, gave main values within 0.05 eV in 25. For a vacancy and an interstitial in SiC they differed by 0.6 and 0.7 eV (19 and 66%). In 6 cases the energy at some charge differed by over 0.1 eV, so the other charges and the levels are less sure. On 67 bindings in 14 semiconductors, r²SCAN in VASP differed by 0.024 eV (2%) on average, and at most by 0.18 eV (43%), for Cu in InP. That leaves out five in which VASP ended in another spin state, and those in which it gave no value. In 58 tests of r²SCAN, PBEsol and RPBE on small cells, these settings gave forces within 0.5% of those at 600 eV with the default cores.", "charge": {"at_the_core": 1, "in_the_perfect_crystal": 1}, "binding_energy_eV": {"r²SCAN": 1.38, "HSE06": 1.31, "dielectric-dependent r²SCAN hybrid": 1.35}, "agreement": "All find attraction. They span 0.07 eV, or 5% of their mean size.", "by_charge": {"+2": {"r²SCAN at the core": "4 C at 1.87–2.10 Å, 0.0 μB, but not stable while the clean core is neutral, so the core itself may hold these carriers", "r²SCAN in the perfect crystal": "4 C at 1.95 Å, 0.0 μB"}, "+1": {"r²SCAN at the core": "4 C at 2.00–2.13 Å, 1.0 μB", "r²SCAN in the perfect crystal": "4 C at 1.99 Å, 1.0 μB", "binding_eV": {"r²SCAN": 1.38, "HSE06": 1.31}}, "0": {"r²SCAN at the core": "4 C at 2.04–2.16 Å, 2.0 μB", "r²SCAN in the perfect crystal": "4 C at 2.03 Å, 2.0 μB", "binding_eV": {"r²SCAN": 1.45, "HSE06": 1.43}}, "−1": {"r²SCAN at the core": "4 C at 2.09–2.16 Å, 3.0 μB, but not stable while the clean core is neutral, so the core itself may hold these carriers", "r²SCAN in the perfect crystal": "not calculated"}, "−2": {"r²SCAN at the core": "leaves electrons in a band", "r²SCAN in the perfect crystal": "leaves electrons in a band"}}, "charge_levels": {"about": "Transitions between the charges that count, in eV above the perfect crystal's valence edge, so with no shallow, hydrogen-like ones. HSE06 has only the charges that r²SCAN makes stable, or nearly so, in or near its gap, at the core or in the crystal. The core's are given only within the window in which the clean core stays neutral, as judged by the clean array's bands and by opening a bond to trap two carriers.", "r²SCAN": {"crystal's_gap": 1.72, "in_the_perfect_crystal": {"+2/+1": 0.38, "+1/0": 0.94}, "window": [0.28, 1.72], "at_the_core": {"+1/0": 0.86}, "binding_eV_with_the_Fermi_level_at_the_window's_ends": [1.27, 1.45]}, "HSE06": {"crystal's_gap": 2.23, "in_the_perfect_crystal": {"+2/+1": 0.61, "+1/0": 1.27}, "window": [0.49, 2.23], "at_the_core": {"+1/0": 1.15}, "binding_eV_with_the_Fermi_level_at_the_window's_ends": [1.19, 1.43]}}, "by_place": {"about": "r²SCAN's binding at each unlike place that it relaxed, with the charge 0 there and in the perfect crystal.", "columns": ["x from the core's middle (Å)", "y", "the clean site's volume (% over the crystal's)", "nearest atoms", "binding (eV)"], "rows": [[2.0, 0.4, 9.0, "4 C at 2.04–2.16 Å", 1.45], [-0.5, 0.6, 17.9, "3 C at 1.88–2.16 Å, with 0 μB, for 2 in the crystal", 1.18], [-0.8, 0.2, 18.1, "3 C at 1.87–2.17 Å, with 0 μB, for 2 in the crystal", 1.14], [-2.3, -2.0, 3.8, "4 C at 1.98–2.13 Å", 0.93], [1.0, 2.5, 2.7, "4 C at 1.83–2.26 Å, with 0 μB, for 2 in the crystal", 0.61], [7.5, -7.1, 0.3, "4 C at 2.03–2.04 Å", 0.06, "between the dislocations"], [-3.4, 0.2, -2.3, "4 C at 1.89–2.20 Å, with 0 μB, for 2 in the crystal", -0.22]]}, "structures_in_r²SCAN": {"about": "Of the main states. Atoms are given in Å from the guest, with z along the line, and at the core y normal to {111}. The crystal's nearest neighbours are 1.89 Å apart. A Löwdin charge depends on its basis, and suits only a comparison of the two places.", "clean_core": {"period_ang": 6.16, "in_6.16_ang_of_line": {"rings_of_3_4_5_or_7_atoms": {"5": 4, "7": 8}, "atoms_without_their_four_usual_neighbours": {"C bonded to 1 C and 3 Si": 2, "Si bonded to 3 C and 1 Si": 2}}, "shortest_and_longest_bonds_ang": {"Si–C": [1.82, 2.04], "C–C": [1.68, 1.68], "Si–Si": [2.52, 2.52]}, "least_and_greatest_bond_angle_deg": [89, 128]}, "at_the_core": {"ang_from_the_core's_middle": 2.0, "clean_site's_Voronoi_volume_percent_over_the_crystal's": 9.0, "clean_site's_neighbours": {"C": 4}, "electron's_potential_energy_at_the_clean_site_over_the_far_atoms'_eV": -0.34, "nearest_atoms": "4 C at 2.00–2.13 Å", "ang_off_its_site": 0.13, "host_atoms_that_moved_over_0.3_bonds": 0, "Lowdin_charge_e": 1.09, "moment_added_to_the_cell_muB": 1.0, "guest's_Hirshfeld_moment_muB": 0.79, "charge_correction_eV": 0.1, "atoms": ["Mo 0.00 0.00 0.00", "C 0.97 -0.65 1.62", "C 1.10 -0.73 -1.58", "C -0.01 1.97 0.59", "C -1.61 -0.81 -1.14", "Si -2.77 0.16 -0.05", "Si -0.96 2.56 -0.88", "Si 0.14 -0.03 -3.00", "Si 1.04 -2.54 1.27", "C 0.01 1.85 -2.54", "Si 1.79 2.55 0.42", "Si 2.80 0.01 -1.44", "Si -1.65 -2.61 -0.66", "Si 2.78 0.03 1.64", "C -1.53 -0.78 -2.74", "Si 0.15 0.02 3.26", "C -0.76 -3.07 1.03", "Si 1.07 -2.61 -1.82"]}, "in_the_perfect_crystal": {"nearest_atoms": "4 C at 1.99 Å", "ang_off_its_site": 0.0, "host_atoms_that_moved_over_0.3_bonds": 0, "Lowdin_charge_e": 1.1, "moment_added_to_the_cell_muB": 1.0, "guest's_Hirshfeld_moment_muB": 0.74, "charge_correction_eV": 0.11, "atoms": ["Mo 0.00 0.00 0.00", "C -1.89 -0.64 0.00", "C -0.03 1.99 0.00", "C 0.96 -0.68 -1.61", "C 0.96 -0.68 1.61", "Si -0.01 0.01 3.11", "Si -0.01 0.01 -3.11", "Si 1.81 2.54 0.00", "Si -1.79 -2.55 0.00", "Si 2.72 0.01 1.55", "Si 0.90 -2.57 -1.55", "Si -0.91 2.55 1.57", "Si -2.71 0.01 -1.57", "Si 2.72 0.01 -1.55", "Si 0.90 -2.57 1.55", "Si -2.71 0.01 1.58", "Si -0.91 2.55 -1.58"]}}, "run_times": ["r²SCAN relaxation of the host alone in the dipole's cell, with a search for lower electronic states, in our DFT code (576 atoms): 334 s on 16 vCPUs (AMD EPYC).", "a search of a defect's sites and shapes, with the learned potential PET-MAD, 2 runs (576 atoms): 318 to 385 s each on 16 vCPUs (AMD EPYC).", "r²SCAN relaxation of the defect in the dipole's cell, with a search for lower electronic states, in our DFT code, 25 runs (576 atoms): 29 to 112 s each on one H100.", "relaxations with a learned potential, and not DFT, 9 runs (576 atoms): 5 to 11 s each on one shared H100.", "HSE06 single point of the defect in the dipole's cell, with a search for lower electronic states, in our DFT code, 4 runs (576 atoms): 49 to 57 s each on one H100.", "HSE06 single point of the host alone in the dipole's cell, with a search for lower electronic states, in our DFT code (576 atoms): 31 s on one H100.", "r²SCAN relaxation of carriers that the clean core traps, in the dipole's cell, with a search for lower electronic states, in our DFT code, 4 runs (576 atoms): 308 to 1,838 s each on 16 vCPUs (AMD EPYC).", "HSE06 single point of carriers that the clean core traps, in the dipole's cell, with a search for lower electronic states, in our DFT code (576 atoms): 28 s on one H200.", "HSE06 single point of carriers that the clean core traps, in the dipole's cell, with a search for lower electronic states, in our DFT code (576 atoms): 31 s on one H100.", "dielectric-dependent r²SCAN hybrid single point of the defect in the dipole's cell, with a search for lower electronic states, in our DFT code (576 atoms): 66 s on one H100.", "dielectric-dependent r²SCAN hybrid single point of the host alone in the dipole's cell, with a search for lower electronic states, in our DFT code (576 atoms): 40 s on one H200.", "r²SCAN relaxation of the host alone in the perfect supercell, with a search for lower electronic states, in our DFT code (576 atoms): 245 s on 16 vCPUs (AMD EPYC).", "r²SCAN relaxation of the defect in the perfect supercell, with a search for lower electronic states, in our DFT code, 4 runs (576 atoms): 24 to 80 s each on one H100.", "HSE06 single point of the defect in the perfect supercell, with a search for lower electronic states, in our DFT code, 3 runs (576 atoms): 34 to 55 s each on one H100.", "HSE06 single point of the host alone in the perfect supercell, with a search for lower electronic states, in our DFT code (576 atoms): 29 s on one H200.", "dielectric-dependent r²SCAN hybrid single point of the defect in the perfect supercell, with a search for lower electronic states, in our DFT code (576 atoms): 76 s on one H100.", "dielectric-dependent r²SCAN hybrid single point of the host alone in the perfect supercell, with a search for lower electronic states, in our DFT code (576 atoms): 36 s on one H200."]}